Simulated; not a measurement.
{"material": "bilayer CrCuP₂S₆", "family": "bilayers of layered halides, oxides and other crystals", "design": {"layer": "CrCuP2S6"}, "joint": "bilayer CrCuP₂S₆", "method": "Two layers in vacuum, at 0 K, with their atoms and lattice relaxed in r²SCAN+rVV10 (PAW, 500 eV, and 700 eV for the lattice). They are also pressed up to 1.2 Å closer and relaxed again, and the lower minimum is kept. Stiffnesses are those between the layers' centres of mass, with each plane of atoms free to move as a whole, and that for shear is the mean of two directions. The parted layers keep the joint's lattice. Where a crystal has two unlike gaps that alternate, only one is calculated. Band gaps are found on a k-mesh, where any spin–orbit shift is r²SCAN's, and any shift to HSE06 is interpolated from a mesh that may be coarser. Energies and forces have no spin–orbit coupling or dipole correction. No other stacking, magnetic order or charge-density wave is sought.", "check_against_measurements": {"summary": "The gap was compared with those of 43 bulk crystals (Crystallography Open Database), 36 of them with halogens outermost. On the 40 that gave a value it was 0.02 Å too wide on average, and 0.11 Å off in a change between two of them, against 1.0 Å for predicting none. Only three had gaps under 2 Å, which came out about 0.16 Å too narrow, and without them the error is 0.09 Å against 0.46. All but one had at most 8 atoms in a layer's cell, as only half of the list does. The comparison leaves out hydroxides, which are unchecked, and five layers with pnictogens outermost that had been compared earlier, one of which was 1.1 Å wider than its bulk crystal. The stiffnesses were compared with 13 crystals' each, nearly all from a bulk crystal's elastic constants or vibrations, which needn't be a bilayer's. A change in the shear stiffness was off by a factor of 2.3, against 2.7 for predicting none, and one in the normal stiffness by a factor of 2.6, which is no better than predicting none. Without that same pnictogen the factors are 1.5 and 1.9. The work of separation is unchecked.", "properties": {"gap between the layers": {"bar": "met", "least_change_taken_as_resolved": "0.35 Å"}}, "failed": {"normal stiffness": "an error in a change of 0.96 in the logarithm, against a bar of 0.25 and 0.88 for predicting no change"}}, "start": "The layers began as they lie in a measured crystal, of space group 7 (the Crystallography Open Database's entry 1000355; Maisonneuve et al., Chemistry of Materials, 1993). Their gap began at 3.11 Å. Once relaxed, they were pressed 1.1 Å closer and relaxed again, which led to the same energy, within 0.002 J/m².", "spins": "The spins began parallel. In one layer as it began, they lower the cell's energy by 4.81 eV. The cell's moment is 12.00 μB.", "k_mesh": [9, 6], "values": {"normal_stiffness_GPa_per_nm": 54.3, "breathing_mode_per_cm": 38.0, "breathing_mode_share_of_rigid_motion": 0.92, "shear_stiffness_GPa_per_nm": 14.0, "shear_modes_per_cm": [18.9, 20.7], "gap_between_outermost_nuclei_angstrom": 3.117, "nearest_atoms": "Cu–S", "nearest_distance_angstrom": 3.51, "work_of_separation_J_per_m2": 0.281, "rigid_pull_angstrom_and_J_per_m2": [[-0.359, 0.0626], [-0.179, 0.0127], [0.001, 0.0], [0.181, 0.0087], [0.361, 0.0286], [0.541, 0.0534], [0.721, 0.0792], [0.901, 0.104], [1.081, 0.1267]], "one_layer_as_it_lies_in_the_joint": {"method": "HSE06 without spin–orbit coupling", "band_gap_eV": 2.38}, "bilayer": {"method": "HSE06 without spin–orbit coupling", "band_gap_eV": 2.31}}, "structure_before_relaxing": {"lattice_angstrom": [[5.935, 0.0, 0.0], [0.0, 10.282, 0.0], [0.0, 0.0, 25.92]], "symbols": ["Cu", "S", "S", "S", "Cr", "P", "Cr", "P", "S", "S", "S", "S", "S", "P", "S", "S", "S", "S", "P", "Cu", "Cu", "S", "S", "S", "P", "Cr", "Cr", "P", "S", "P", "S", "S", "S", "S", "S", "S", "S", "S", "P", "Cu"], "positions_angstrom": [[0.0, 0.0, 11.187], [4.873, 1.882, 11.405], [4.693, 8.472, 11.341], [2.115, 10.241, 11.392], [0.016, 3.414, 9.843], [2.975, 1.666, 10.701], [2.808, 8.534, 9.792], [5.779, 6.817, 10.829], [4.941, 5.048, 11.354], [0.812, 1.727, 8.269], [4.108, 3.249, 8.256], [0.682, 5.048, 8.154], [1.918, 3.27, 11.367], [2.834, 1.676, 8.5], [3.885, 7.074, 8.167], [1.825, 6.868, 11.277], [1.044, 8.493, 8.116], [3.748, 10.169, 8.244], [5.854, 6.868, 8.615], [2.94, 5.1, 8.538], [1.93, 0.0, 17.587], [0.868, 8.4, 17.804], [4.045, 0.041, 17.792], [0.688, 1.81, 17.74], [4.905, 8.616, 17.1], [1.946, 6.868, 16.243], [4.738, 1.748, 16.192], [1.774, 3.465, 17.228], [3.847, 7.012, 17.766], [4.763, 8.606, 14.899], [2.612, 5.234, 14.553], [0.102, 7.033, 14.656], [2.741, 8.555, 14.669], [0.935, 5.234, 17.753], [3.755, 3.414, 17.676], [5.677, 0.113, 14.643], [2.974, 1.789, 14.515], [5.814, 3.208, 14.566], [1.848, 3.414, 15.014], [4.87, 5.182, 14.937]], "layer": [0, 0, 0, 0, 0, 0, 0, 0, 0, 0, 0, 0, 0, 0, 0, 0, 0, 0, 0, 0, 1, 1, 1, 1, 1, 1, 1, 1, 1, 1, 1, 1, 1, 1, 1, 1, 1, 1, 1, 1]}, "structure": {"lattice_angstrom": [[5.9332, 0.0001, 0.0], [0.0002, 10.2871, 0.0], [0.0, 0.0, 25.92]], "symbols": ["Cu", "S", "S", "S", "Cr", "P", "Cr", "P", "S", "S", "S", "S", "S", "P", "S", "S", "S", "S", "P", "Cu", "Cu", "S", "S", "S", "P", "Cr", "Cr", "P", "S", "P", "S", "S", "S", "S", "S", "S", "S", "S", "P", "Cu"], "positions_angstrom": [[-0.067, 0.019, 11.147], [4.852, 1.951, 11.38], [4.724, 8.447, 11.331], [2.111, 10.198, 11.401], [-0.057, 3.443, 9.734], [2.863, 1.763, 10.843], [2.888, 8.591, 9.705], [5.915, 6.834, 10.786], [4.974, 5.12, 11.271], [0.909, 1.833, 8.179], [4.033, 3.31, 8.131], [0.739, 5.063, 8.065], [1.799, 3.399, 11.328], [2.853, 1.688, 8.676], [3.918, 7.084, 8.064], [1.931, 6.972, 11.263], [1.037, 8.537, 8.113], [3.795, 10.267, 8.19], [5.906, 6.911, 8.617], [2.906, 5.167, 8.458], [1.839, -0.023, 17.457], [0.828, 8.347, 17.855], [4.006, 0.08, 17.853], [0.713, 1.834, 17.789], [4.773, 8.519, 17.301], [1.858, 6.84, 16.214], [4.802, 1.7, 16.186], [1.893, 3.456, 17.243], [3.709, 6.893, 17.806], [4.764, 8.596, 15.133], [2.635, 5.233, 14.518], [0.022, 6.983, 14.588], [2.815, 8.458, 14.656], [0.951, 5.164, 17.729], [3.837, 3.311, 17.74], [5.705, 0.023, 14.648], [2.946, 1.744, 14.592], [5.826, 3.193, 14.54], [1.883, 3.381, 15.076], [4.812, 5.124, 14.776]], "layer": [0, 0, 0, 0, 0, 0, 0, 0, 0, 0, 0, 0, 0, 0, 0, 0, 0, 0, 0, 0, 1, 1, 1, 1, 1, 1, 1, 1, 1, 1, 1, 1, 1, 1, 1, 1, 1, 1, 1, 1]}, "run_times": ["r²SCAN+rVV10 single points, 2 runs (20 atoms): 54 to 72 s each on 16 vCPUs (AMD EPYC).", "r²SCAN+rVV10 relaxation of the lattice in the DFT code, 2 runs (40 atoms): 2,972 to 3,490 s each on 16 vCPUs (AMD EPYC).", "r²SCAN+rVV10 relaxation, 3 runs (20 to 40 atoms): 207 to 814 s each on 16 vCPUs (AMD EPYC, Intel Xeon).", "r²SCAN+rVV10 single points, 90 runs (40 atoms): 123 to 560 s each on 16 vCPUs (AMD EPYC, Intel Xeon).", "r²SCAN+rVV10 band edges, 4 runs (20 to 40 atoms): 59 to 1,411 s each on 16 vCPUs (AMD EPYC).", "HSE06 band edges, 2 runs (20 to 40 atoms): 341 to 2,534 s each on 16 vCPUs (AMD EPYC)."]}